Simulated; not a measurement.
{"formula": "VPd7", "space_group": "I4/mmm", "property": "relaxed structure and formation energy", "method": {"name": "r²SCAN", "program": "dft", "known_error": "On magnetic metals in our tests, it missed measured formation enthalpies by 0.08 eV per atom and volumes by 2% on average. Its competing phases and elements may have used one too. Put on one zero, their energies agreed within 0.13 meV per atom in nine of ten, but about one magnetic run in fifty ended in another state."}, "notes": ["A learned potential took the relaxation's first steps, and DFT finished it. No distortion of lower symmetry was looked for, except any that an order of spins or orbitals brings, so the crystal may be unstable against one.", "The hull is built from a list of measured and predicted phases of these elements, in the same method. Most of those were relaxed by a learned potential and then loosely by DFT, which in a few left the potential's cell as it was.", "In our tests the cohesive energies of 22 transition metals missed by 0.4 eV per atom on average, and a compound carries its elements' errors in proportion.", "The states at the Fermi level are averaged over about 0.1 eV.", "A label such as Pd1 counts that element's sites, in the structure's order.", "The formation energy is relative to bcc V and fcc Pd (ferromagnetic in r²SCAN, unlike the real metal; the moments lower it by about 10 meV per atom).", "Our list of phases has no other structure of this formula, so none was compared.", "r²SCAN can give a metal moments that are too large, or that the real one lacks, and can choose the wrong order."], "values": {"formation_energy_eV_per_atom": -0.176, "energy_above_hull_meV_per_atom": 10, "cohesive_energy_eV_per_atom": 4.35, "band_gap_eV": 0.0, "states_at_fermi_level_per_eV_per_atom": 1.09, "unenhanced_sommerfeld_coefficient_mJ_per_K2_per_mol_of_atoms": 2.57, "density_g_per_cm3": 11.24, "volume_Å3_per_atom": 14.7, "magnetic_order": "antiferromagnetic", "kind_of_order_is_decided_in_this_method": true, "net_moment_μB_per_formula_unit": 0.0, "dimensions_of_bonding": 3, "is_polar": false, "nearest_neighbours_Å": {"Pd–Pd": 2.7, "V–Pd": 2.7}, "neighbours": {"V": "12 Pd (8 at 2.70 and 4 at 2.75 Å) [cuboctahedron]", "Pd1": "8 Pd at 2.70 Å and 4 V at 2.75 Å [cuboctahedron]", "Pd2": "12 Pd (4 at 2.75, 4 at 2.79 and 4 at 2.81 Å) [cuboctahedron]", "Pd3": "2 V at 2.70 Å and 10 Pd at 2.70 to 2.81 Å [cuboctahedron]"}, "shortest_distances_of_other_pairs_Å": {"V–V": 3.88}, "lowest_mixture_of_other_formulas": [{"formula": "VPd8", "space_group": "I4/mmm", "share_of_atoms": 0.75, "formation_energy_eV_per_atom": -0.173, "structure_is_by_analogy": true}, {"formula": "VPd5", "space_group": "Cmmm", "share_of_atoms": 0.25, "formation_energy_eV_per_atom": -0.224, "structure_is_from": "Alexandria"}], "energy_above_that_mixture_meV_per_atom": 10}, "structure": {"cell": {"a": 3.883, "c": 15.594}, "sites": [["V", "2a", 0, 0, 0], ["Pd", "2b", 0, 0, 0.5], ["Pd", "4e", 0, 0, 0.2508], ["Pd", "8g", 0, 0.5, 0.1204]], "relaxed_in": "r²SCAN", "before_relaxation": {"source": "a calculated one from the Alexandria database", "space_group": "I4/mmm", "cell": {"a": 3.93, "c": 15.589}, "sites": [["V", "2a", 0, 0, 0], ["Pd", "2b", 0, 0, 0.5], ["Pd", "4e", 0, 0, 0.2509], ["Pd", "8g", 0, 0.5, 0.1192]]}}, "notes_on_the_results": {"notes": ["The relaxed crystal is itself among the listed phases, one from Alexandria."]}, "run_times": {"relaxation_and_ground_state": ["The learned potential PET-OMat, first guess at the structure, which DFT may not use (8 atoms): 10 s on 4 vCPUs (Intel Xeon).", "r²SCAN single point, 7 runs: from 8 s (8 atoms, 72 k-points, spin-polarised) to 47 s (8 atoms, 800 k-points, spin-polarised) on 4 vCPUs (AMD EPYC), summing to 2.6 min.", "r²SCAN single point, 4 runs (spin-polarised): from 25 s (16 atoms, 200 k-points, light settings) to 1.9 min (32 atoms, 144 k-points, light settings) on 16 vCPUs (AMD EPYC), summing to 3.6 min.", "r²SCAN relaxation, 2 runs (spin-polarised): 13 s (8 atoms, 400 k-points, 5 steps) and 38 s (16 atoms, 200 k-points, 4 steps) on 16 vCPUs (AMD EPYC).", "r²SCAN single point with band energies (16 atoms, 400 k-points, bands at 168 k-points, spin-polarised): 68 s on 16 vCPUs (AMD EPYC).", "Together these used 1.7 vCPU-hours."]}}